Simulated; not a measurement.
{"layers_of": "N", "formula": "N", "series": "Only the coverage changes.", "face": "CoSi₂(110)", "about": "Part of a network of reactions for the thermal atomic layer deposition of CoSi2 on itself. The slab was cut from the crystal at rev-vdW-DF2's lattice (a = 5.349 Å), and is 7.6 Å thick, with its lowest 60% of atoms held and Co and Si outermost. In rev-vdW-DF2 its surface energy is 16% above that of the lowest face that was tried, (111), at chemical potentials midway between those of the film's equilibria with its two neighbouring solids. In rev-vdW-DF2's tests of this slab with Cl, CO and an adatom, a finer k-mesh than the energies' moved an energy of adsorption by up to 0.03 eV (1.8%), a wider cell (where the site was the same) by 0.02 eV (1.3%), and more held layers by 0.03 eV (1.8%), where the percentages are of those energies' mean size.", "method": "Plane-wave PAW DFT in our DFT code. rev-vdW-DF2 made the structures and vibrations, from starts that learned potentials proposed, and r²SCAN+rVV10, optB88-vdW and RPBE are single points on those structures. optB88-vdW is close kin to rev-vdW-DF2, so their agreement shows little. RPBE has no dispersion, so it binds large fragments too weakly, to the slab and to each other. A star marks what is adsorbed. Energies are electronic, with no zero-point energy unless they say so. PET-MAD ran with D3 dispersion. The slab is Co30Si60, with its lowest 54 atoms held, in a cell of 1.21 nm² by 22.5 Å, with a dipole correction. Its k-mesh is 2×2 shifted for structures and 3×3 shifted for energies, which are extrapolated from a Gaussian smearing of 0.2 eV. Each energy had a search for lower electronic states. rev-vdW-DF2's also tested for a magnet, and the other methods have spin only where it found one. Each layer is the lowest that was found with every copy whole and touching the slab, and with no atom of the slab over about 1.8 Å from its site. It has to repeat with the cell, so an order that doesn't fit is missed. Copies may not come within bonding distance, of about 1.25 single bonds, except by metal, Si or B atoms, or as bare P. Nothing here tests a layer against breaking up, or against a compound of the film.", "known_errors": ["Against 9 binding energies of H, O and small molecules on Ru, Rh and Ir, derived from measurements, the mean absolute error was 0.33 eV (29% of the mean size) in rev-vdW-DF2, 0.49 (43%) in r²SCAN+rVV10, 0.33 (29%) in optB88-vdW and 0.29 (25%) in RPBE. In rev-vdW-DF2, all of them were too strong. RPBE's error is mostly that of NH₃ and two alkanes, which it binds too weakly or not at all. In rev-vdW-DF2, 7 differences between them of over 0.2 eV (0.61 on average) were 25% off, and 100% had the right sign. So rev-vdW-DF2 missed our pass mark (0.2 eV and 25%, with differences under 50% off and 85% right in sign). Trends between faces are barely tested. No measured case had a halogen, a precursor or a large ligand, or was on Mo or a compound.", "Against the 7 densest layers seen in vacuum on Ru and Rh, the mean absolute error was 0.10 of a layer (17% of the mean size) in rev-vdW-DF2, 0.14 (23%) in r²SCAN+rVV10, 0.10 (17%) in optB88-vdW and 0.08 (14%) in RPBE. Ours end where one more molecule binds by under 30 kT, partly at assumed temperatures, and Cl's and Br's were 56% and 31% too dense in rev-vdW-DF2, though slow sticking may limit the measured ones. Against 2 measured falls of binding with coverage on Ru, the mean absolute error was 0.18 eV (41% of the mean size) in rev-vdW-DF2, 0.15 (34%) in r²SCAN+rVV10, 0.18 (40%) in optB88-vdW and 0.07 (16%) in RPBE. So rev-vdW-DF2 met our pass mark (20% in the layers, and 0.2 eV and 50% in the falls). No measured case was of a large ligand, or on Mo or a compound.", "For 42 random fragments and faces, a search twice as long from another seed differed by 0.010 eV a copy on average over 216 counts (4% of their mean change with coverage), and 0.24 at worst, where no atom of the slab had moved by over 0.8 Å. Where one had, it was 0.037 eV a copy on average over 69 counts (11% of their mean change with coverage), and 0.23 at worst.", "In 54 random cases with no spin in the narrower cells, VASP's r²SCAN+rVV10 gave the changes in a copy's mean energy with coverage within 0.011 eV of this program's on average (2.4% of their mean size), and 0.05 eV at worst."], "search": "At each count the learned potential PET-MAD began 64 to 128 relaxations, of ordered and random arrangements and of changes to the lowest. Another learned potential also ranked the lowest, with short anneals. DFT relaxed up to 4 of each count, and a lower one may exist.", "reaction": "½ N2(g) → N*", "how_to_read": "A further copy's energy is the mean for those added since the row before. Structures have z from the clean slab's highest atom. Only the last listed copy vibrates, with everything else still, and it needn't be a typical one.", "clean_face_in_rev-vdW-DF2": {"sides_Å": [[11.35, 0.0], [-3.78, 10.7]], "repeats_of_its_smallest_cell": 6, "work_function_eV": 5.09, "highest_atoms_Å": "Co 0.63 6.24 -1.92; Co 5.67 8.02 -1.92; Co 1.89 2.67 -1.93; Co 6.94 4.46 -1.93; Co -0.63 9.81 -1.93; Co 8.20 0.89 -1.92; Si 1.27 8.47 -1.87; Si 6.31 10.26 -1.87; Si 2.53 4.91 -1.87; Si 7.57 6.69 -1.87; Si 3.79 1.34 -1.87; Si 8.84 3.12 -1.87; Si -1.27 7.58 -1.87; Si 3.77 9.36 -1.87; Si -0.01 4.01 -1.87; Si 5.03 5.79 -1.87; Si 1.25 0.44 -1.87; Si 6.29 2.23 -1.87; Co -2.52 7.13 0.00; Co 2.52 8.92 0.00; Co -1.26 3.57 0.00; Co 3.78 5.35 0.00; Co 0.00 0.00 0.00; Co 5.04 1.78 0.00; Si -0.63 5.80 -0.04; Si 4.41 7.58 -0.04; Si 0.64 2.23 -0.03; Si 5.68 4.01 -0.04; Si -1.88 9.37 -0.03; Si 6.94 0.45 -0.04; Si 1.89 6.68 -0.04; Si 6.93 8.47 -0.04; Si 3.15 3.12 -0.03; Si 8.19 4.90 -0.03; Si 0.62 10.25 -0.03; Si 9.45 1.33 -0.04"}, "layers": [{"copies": 1, "per_nm²": 0.8, "each_further_copy_eV": {"rev-vdW-DF2": -0.35, "r²SCAN+rVV10": -0.51, "optB88-vdW": -0.42, "RPBE": 0.13, "range": "0.64 eV, 182% of their mean size (0.16 eV without RPBE)", "signs": "differ, but only by RPBE's"}, "in_rev-vdW-DF2": {"copies_by_their_bonds": {"N to 1 Co and 2 Si": 1}, "bonds_to_the_slab_Å": {"N–Co": "2.22", "N–Si": "1.66"}, "mean_bader_charge_e": -1.93, "work_function_eV": 5.11, "largest_move_of_a_slab_atom_Å": 0.28, "the_last_copy's_wavenumbers_cm-1": "194 331 994", "structure_Å": "N 1.89 2.67 0.40"}}, {"copies": 3, "per_nm²": 2.5, "each_further_copy_eV": {"rev-vdW-DF2": -0.45, "r²SCAN+rVV10": -0.64, "optB88-vdW": -0.49, "RPBE": 0.06, "range": "0.70 eV, 171% of their mean size (0.19 eV without RPBE)", "signs": "differ, but only by RPBE's"}, "mean_of_all_copies_eV": {"rev-vdW-DF2": -0.42, "r²SCAN+rVV10": -0.6, "optB88-vdW": -0.47, "RPBE": 0.08}, "in_rev-vdW-DF2": {"copies_by_their_bonds": {"N to 1 Co and 2 Si": 3}, "bonds_to_the_slab_Å": {"N–Co": "2.17", "N–Si": "1.67"}, "to_the_nearest_other_copy_Å": "3.78", "mean_bader_charge_e": -1.94, "work_function_eV": 5.13, "largest_move_of_a_slab_atom_Å": 0.29, "the_last_copy's_wavenumbers_cm-1": "201 340 998", "structure_Å": "N 1.89 2.68 0.34; N -0.63 9.81 0.34; N 0.63 6.24 0.34"}}, {"copies": 6, "per_nm²": 4.9, "mean_of_all_copies_eV": {"rev-vdW-DF2": -0.54, "r²SCAN+rVV10": -0.68, "optB88-vdW": -0.6, "RPBE": -0.1}, "in_rev-vdW-DF2": {"copies_by_their_bonds": {"N to 1 Co and 2 Si": 4, "N to 2 Co and 2 Si": 1, "N to 3 Si": 1}, "bonds_to_the_slab_Å": {"N–Co": "1.87 to 2.19", "N–Si": "1.67 to 1.88"}, "to_the_nearest_other_copy_Å": "2.92 to 3.59", "mean_bader_charge_e": -2.0, "work_function_eV": 5.1, "largest_move_of_a_slab_atom_Å": 1.63, "the_last_copy_is_bonded": "N to 1 Co and 2 Si", "the_last_copy's_wavenumbers_cm-1": "221 363 991", "structure_Å": "N 7.66 0.55 0.36; N 7.09 3.42 1.03; N -2.12 5.58 0.71; N 0.67 6.35 0.33; N 2.71 2.43 1.08; N -0.57 9.65 0.32"}}, {"copies": 9, "per_nm²": 7.4, "mean_of_all_copies_eV": {"rev-vdW-DF2": -0.33, "r²SCAN+rVV10": -0.5, "optB88-vdW": -0.39, "RPBE": 0.06}, "in_rev-vdW-DF2": {"copies_by_their_bonds": {"N to 2 Si": 5, "N to 2 Co and 2 Si": 2, "N to 1 Co and 2 Si": 2}, "bonds_to_the_slab_Å": {"N–Co": "1.84 to 2.26", "N–Si": "1.65 to 1.73"}, "to_the_nearest_other_copy_Å": "2.81 to 3.75", "mean_bader_charge_e": -1.99, "work_function_eV": 6.28, "largest_move_of_a_slab_atom_Å": 1.2, "the_last_copy_is_bonded": "N to 1 Co and 2 Si", "the_last_copy's_wavenumbers_cm-1": "191 371 996", "structure_Å": "N 7.98 1.52 1.23; N 1.86 10.71 0.59; N 10.81 1.49 0.66; N 1.67 3.23 1.33; N 0.92 6.67 1.35; N -0.90 9.88 1.20; N 6.74 4.68 1.45; N 4.33 3.50 0.48; N 5.65 8.12 0.40"}}, {"copies": 12, "per_nm²": 9.9, "mean_of_all_copies_eV": {"rev-vdW-DF2": -0.48, "r²SCAN+rVV10": -0.65, "optB88-vdW": -0.52, "RPBE": -0.03}, "in_rev-vdW-DF2": {"copies_by_their_bonds": {"N to 2 Co and 2 Si": 4, "N to 1 Co and 2 Si": 4, "N to 3 Si": 2, "N to 2 Si": 1, "N to 1 Co and 3 Si": 1}, "bonds_to_the_slab_Å": {"N–Co": "1.82 to 2.30", "N–Si": "1.66 to 1.95"}, "to_the_nearest_other_copy_Å": "2.63 to 3.09", "copies_under_a_slab_atom": 1, "mean_bader_charge_e": -2.01, "work_function_eV": 5.5, "largest_move_of_a_slab_atom_Å": 1.36, "the_last_copy_is_bonded": "N to 1 Co and 3 Si", "the_last_copy's_wavenumbers_cm-1": "428 567 657", "structure_Å": "N 6.66 3.99 0.43; N 3.26 6.92 0.91; N 5.88 6.86 0.97; N 2.65 1.80 0.98; N 0.98 5.69 0.44; N 5.36 0.59 0.83; N 8.27 0.59 1.58; N 9.28 5.55 0.93; N -0.33 1.53 0.81; N 7.98 8.94 0.82; N -0.47 9.52 0.56; N 3.29 9.36 -0.18"}}, {"copies": 13, "per_nm²": 10.7, "mean_of_all_copies_eV": {"rev-vdW-DF2": -0.51, "r²SCAN+rVV10": -0.68, "optB88-vdW": -0.55, "RPBE": -0.06}, "in_rev-vdW-DF2": {"copies_by_their_bonds": {"N to 2 Co and 2 Si": 5, "N to 1 Co and 2 Si": 5, "N to 3 Si": 3}, "bonds_to_the_slab_Å": {"N–Co": "1.84 to 2.18", "N–Si": "1.67 to 1.86"}, "to_the_nearest_other_copy_Å": "2.53 to 3.01", "mean_bader_charge_e": -2.01, "work_function_eV": 5.26, "largest_move_of_a_slab_atom_Å": 1.38, "the_last_copy_is_bonded": "N to 2 Co and 2 Si", "the_last_copy's_wavenumbers_cm-1": "310 457 855", "structure_Å": "N 6.78 3.90 0.52; N 0.05 3.34 0.88; N 4.70 9.77 1.02; N -1.92 5.31 1.05; N 5.57 0.54 0.96; N 8.06 9.00 0.85; N 4.08 4.52 0.85; N 2.69 1.80 1.09; N 0.91 6.16 0.51; N 5.97 6.82 1.07; N -0.38 9.66 0.41; N 3.29 7.16 0.91; N 11.17 0.88 0.31"}}, {"copies": 16, "per_nm²": 13.2, "mean_of_all_copies_eV": {"rev-vdW-DF2": -0.47, "r²SCAN+rVV10": -0.66, "optB88-vdW": -0.53, "RPBE": 0.0}, "in_rev-vdW-DF2": {"copies_by_their_bonds": {"N to 2 Co and 2 Si": 5, "N to 1 Co and 2 Si": 4, "N to 2 Si": 3, "N to 3 Si": 2, "N to 1 Co and 3 Si": 2}, "bonds_to_the_slab_Å": {"N–Co": "1.85 to 2.19", "N–Si": "1.64 to 1.90"}, "to_the_nearest_other_copy_Å": "2.46 to 2.91", "copies_under_a_slab_atom": 4, "mean_bader_charge_e": -2.02, "work_function_eV": 5.6, "moment_of_the_cell_μB": 1.15, "largest_move_of_a_slab_atom_Å": 1.57, "the_last_copy_is_bonded": "N to 2 Co and 2 Si", "the_last_copy's_wavenumbers_cm-1": "349 547 720", "structure_Å": "N 5.55 0.19 0.61; N 7.06 3.59 1.35; N 8.32 0.90 0.26; N 3.18 6.63 1.16; N -0.87 10.00 0.99; N 1.43 4.04 1.18; N 1.04 1.97 -0.09; N 9.16 5.45 0.80; N 6.00 7.84 0.34; N 3.41 8.82 -0.31; N 9.99 2.74 1.51; N 0.49 6.80 1.13; N 10.41 -0.17 1.98; N 8.19 8.07 1.69; N -1.84 7.70 -0.46; N 4.21 3.48 0.56"}}, {"copies": 17, "per_nm²": 14.0, "mean_of_all_copies_eV": {"rev-vdW-DF2": -0.51, "r²SCAN+rVV10": -0.69, "optB88-vdW": -0.58, "RPBE": -0.02}, "in_rev-vdW-DF2": {"copies_by_their_bonds": {"N to 2 Co and 2 Si": 7, "N to 1 Co and 2 Si": 4, "N to 1 Co and 3 Si": 3, "N to 3 Si": 2, "N to 2 Si": 1}, "bonds_to_the_slab_Å": {"N–Co": "1.85 to 2.25", "N–Si": "1.65 to 1.87"}, "to_the_nearest_other_copy_Å": "2.49 to 2.92", "copies_under_a_slab_atom": 8, "mean_bader_charge_e": -2.01, "work_function_eV": 5.62, "moment_of_the_cell_μB": 0.72, "largest_move_of_a_slab_atom_Å": 1.7, "the_last_copy_is_bonded": "N to 1 Co and 3 Si", "the_last_copy's_wavenumbers_cm-1": "549 602 701", "structure_Å": "N 4.45 2.33 0.90; N 6.63 4.18 1.48; N 7.73 0.89 0.04; N 5.71 -0.24 1.27; N 3.21 6.35 1.02; N 1.64 3.67 1.48; N -1.92 5.02 1.35; N 1.51 1.66 0.02; N 5.90 7.71 0.31; N 10.17 2.24 1.39; N 3.46 8.72 -0.26; N -0.88 9.82 0.39; N -1.77 7.25 -0.33; N 0.65 6.23 0.32; N 5.13 10.13 1.72; N 8.06 8.90 1.06; N -0.86 -0.08 -0.24"}}, {"copies": 18, "per_nm²": 14.8, "mean_of_all_copies_eV": {"rev-vdW-DF2": -0.5, "r²SCAN+rVV10": -0.66, "optB88-vdW": -0.56, "RPBE": -0.01}, "in_rev-vdW-DF2": {"copies_by_their_bonds": {"N to 2 Co and 2 Si": 8, "N to 1 Co and 2 Si": 4, "N to 1 Co and 3 Si": 3, "N to 3 Si": 3}, "bonds_to_the_slab_Å": {"N–Co": "1.84 to 2.22", "N–Si": "1.69 to 1.87"}, "to_the_nearest_other_copy_Å": "2.44 to 2.80", "copies_under_a_slab_atom": 7, "mean_bader_charge_e": -1.99, "work_function_eV": 5.55, "largest_move_of_a_slab_atom_Å": 1.69, "the_last_copy_is_bonded": "N to 1 Co and 2 Si", "the_last_copy's_wavenumbers_cm-1": "307 641 651", "structure_Å": "N 1.54 1.62 0.06; N -1.02 9.58 0.99; N 7.69 1.06 0.04; N 3.12 6.55 1.06; N 0.53 6.38 0.35; N 5.81 8.02 0.13; N 3.37 8.86 -0.26; N 10.18 2.43 1.29; N 5.01 10.30 1.74; N 7.91 9.01 1.28; N 10.46 0.07 -0.18; N 9.15 6.37 1.67; N -1.83 7.35 -0.54; N 7.93 4.27 -0.01; N 1.71 3.83 1.16; N 1.79 10.63 1.16; N 4.52 2.96 0.64; N 5.99 5.19 1.34"}}, {"copies": 19, "per_nm²": 15.7, "mean_of_all_copies_eV": {"rev-vdW-DF2": -0.48, "r²SCAN+rVV10": -0.67, "optB88-vdW": -0.53, "RPBE": 0.01}, "in_rev-vdW-DF2": {"copies_by_their_bonds": {"N to 2 Co and 2 Si": 6, "N to 1 Co and 2 Si": 6, "N to 3 Si": 3, "N to 1 Co and 3 Si": 2, "N to 2 Co and 3 Si": 1, "N to 3 Co and 2 Si": 1}, "bonds_to_the_slab_Å": {"N–Co": "1.84 to 2.30", "N–Si": "1.67 to 1.99"}, "to_the_nearest_other_copy_Å": "2.43 to 2.89", "copies_under_a_slab_atom": 9, "mean_bader_charge_e": -1.99, "work_function_eV": 5.64, "moment_of_the_cell_μB": 1.43, "largest_move_of_a_slab_atom_Å": 1.66, "the_last_copy_is_bonded": "N to 3 Co and 2 Si", "the_last_copy's_wavenumbers_cm-1": "446 520 726", "structure_Å": "N 0.93 6.23 0.37; N 10.39 2.37 1.41; N -0.08 8.70 1.53; N -3.20 8.76 1.57; N 1.98 3.85 1.39; N 5.96 8.06 0.17; N 8.02 0.94 0.09; N -0.20 10.87 -0.34; N 1.70 1.73 0.24; N 4.76 2.90 0.59; N 10.78 -0.04 -0.13; N 3.64 6.37 1.39; N 2.13 10.78 1.41; N 5.31 10.24 1.84; N 3.39 8.79 -0.11; N 8.20 4.21 -0.36; N -1.87 6.38 1.08; N 6.38 5.20 1.14; N -1.85 8.56 -0.65"}}], "denser_layers": "With 20 copies PET-MAD's relaxations left no such layer: two copies came within bonding distance (26 starts); one of the slab's atoms left its site (6 starts). DFT didn't try that count. So the last row is where the search ended, and a real layer may saturate before or after it.", "unevenness": "In rev-vdW-DF2 these counts lie above patches of a thinner and a denser layer: 3 (0.37 eV a cell), 9 (1.74 eV a cell), 12 (0.53 eV a cell), 16 (0.74 eV a cell). Either the copies gather into islands, or the denser layer rebuilds the face, or the cell or the search missed a lower arrangement.", "lower_structures": ["In rev-vdW-DF2, with 13 in the cell, a start in which one of the slab's atoms left its site ended 0.45 eV a cell lower, so that layer is at best metastable."], "whether_the_methods_agree_on_further_copies": {"margin_eV": 0.05, "on_each_member's_sign": {"agree": 0, "disagree": 2}, "on_each_pair's_order": {"agree": 1, "disagree": 0}}, "doubts": ["Some of these results are doubtful; see the notes after them."], "notes_on_the_results": {"doubts": ["With 6, 9, 12, 13, 16, 17, 18, 19 in the cell, atoms of the slab move by up to 1.7 Å, which the listed structures don't show. So those energies include a lifting of atoms or a rebuilding of the face, which wasn't searched for itself. They can lie several eV a cell above the lowest, so no further copy's energy is listed between such a row and the next."]}, "run_times": ["a search for a fragment's layers with the learned potential PET-MAD (114 atoms): 6,546 s on 16 vCPUs (AMD EPYC).", "anneals by molecular dynamics, and relaxations with a learned potential, and not DFT, 10 runs (91 to 109 atoms): 93 to 180 s each on one shared H100.", "relaxations with a learned potential, and not DFT, 10 runs (91 to 109 atoms): 1 to 2 s each on one shared H100.", "rev-vdW-DF2 relaxation of a slab in our DFT code, 43 runs (90 to 109 atoms): 25 to 547 s each on 16 vCPUs (AMD EPYC, Intel Xeon).", "rev-vdW-DF2 single point on a slab in our DFT code, with a search for lower electronic states, 12 runs (90 to 109 atoms): 28 to 1,088 s each on 16 vCPUs (AMD EPYC, Intel Xeon).", "r²SCAN+rVV10 single point on a slab in our DFT code, with a search for lower electronic states, 8 runs (90 to 108 atoms): 129 to 408 s each on 16 vCPUs (AMD EPYC, Intel Xeon).", "optB88-vdW single point on a slab in our DFT code, with a search for lower electronic states, 8 runs (90 to 108 atoms): 34 to 170 s each on 16 vCPUs (AMD EPYC, Intel Xeon).", "RPBE single point on a slab in our DFT code, with a search for lower electronic states, 8 runs (90 to 108 atoms): 33 to 69 s each on 16 vCPUs (AMD EPYC, Intel Xeon).", "rev-vdW-DF2 force constants of an adsorbate by finite differences in our DFT code, 10 runs (91 to 109 atoms): 85 to 319 s each on 16 vCPUs (AMD EPYC, Intel Xeon).", "rev-vdW-DF2 single point on a slab in our DFT code, with a search for lower electronic states, 2 runs (106 to 109 atoms): 237 to 429 s each on 32 vCPUs (AMD EPYC, Intel Xeon).", "r²SCAN+rVV10 single point on a slab in our DFT code, with a search for lower electronic states, 3 runs (106 to 109 atoms): 969 to 2,769 s each on 32 vCPUs (AMD EPYC, Intel Xeon).", "optB88-vdW single point on a slab in our DFT code, with a search for lower electronic states, 3 runs (106 to 109 atoms): 354 to 595 s each on 32 vCPUs (Intel Xeon).", "RPBE single point on a slab in our DFT code, with a search for lower electronic states, 3 runs (106 to 109 atoms): 122 to 386 s each on 32 vCPUs (AMD EPYC, Intel Xeon)."]}